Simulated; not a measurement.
{"property": "migration barrier of a dopant or an impurity", "host": "SnO2", "host_structure": "rutile", "guest": "Ge", "defect": "interstitial Ge", "charge": 4, "unpaired_electrons": 0, "choice_of_charge": "A rough first look in r²SCAN tried the charges +4, +2 and 0, and set aside 0, for which it had no lowest form that held its carriers. This one was taken as the lowest of the rest over part of the gap. It needn't be the stable one at a given Fermi level.", "definition": "The highest point of the lowest path that was found on which the guest can travel without end in at least one direction, counted from the defect's lowest form (a form is a relaxed local minimum), at a fixed charge and spin. As for diffusion in equilibrium, the path needn't pass through that form, though a guest that starts there has to get out of it first. The guest may take a host atom's site while that atom stays beside it (within 3.3 Å for the lowest form, unless the path has a lower one, and about 4.7 Å on the way, or 0.3 Å more in the larger cell). It leaves out the energy to form the defect, and any trapping at others.", "method": "Plane-wave PAW DFT in our DFT code, on the host's r²SCAN lattice, with the supercell fixed and all atoms free. Forms were relaxed from many starts and joined by climbing-image elastic bands, in r²SCAN at 420 eV, in 72 sites with one mean-value k-point. The search then went on from its low forms and hops in 270 sites with one mean-value k-point. In all it took 59 relaxations and 33 bands in r²SCAN. r²SCAN's barrier is from single points on the deciding structures, at 520 eV with 2×2×2 k-points. HSE06's adds to each of those the change from r²SCAN to HSE06 in the 72-site cell, where both relaxed the forms and the bands. HSE06 had no search of its own. The barrier has no spin polarisation. Single points at 420 eV, with the searches' k-points, then tested the lowest form and the highest saddle against r²SCAN's triplet and, if that lay under 2.5 eV above, against a start with opposite spins. Warnings about magnetism can come from those. A charged cell has a uniform background, and no correction, which would nearly cancel in a barrier. There is no zero-point, thermal, spin–orbit or added dispersion term.", "known_errors": "Against measured barriers of interstitials, r²SCAN missed 13 in covalent semiconductors, mostly silicon, by 0.11 eV on average (at worst 0.75 too low); 5 of H, Li and He in TiO₂, SnO₂ and In₂O₃ by 0.42 eV on average (at worst 1.15 too low); and 10 loosely measured ones, most in nitrides, by 0.43 eV on average (at worst 1.15 too low). HSE06 did about as well. None was of a halogen or in HfO₂, ZrO₂ or Al₂O₃, and a measured barrier can include trapping or be along a harder direction. The search can miss a lower form or path. A second one, with other random starts and twice the effort, moved 3 of 97 barriers by over 0.1 eV. VASP, on the same structures, came within 0.02 eV of 18 r²SCAN barriers of closed-shell defects in hosts with a gap, on average, and 0.11 at worst.", "migration_barrier_eV": {"r2SCAN": 0.44, "HSE06": 0.4}, "r2SCAN_barrier_is_for_travel": "along [0 0 1]", "directions": {"about": "These are r²SCAN's as relaxed, and those by extent count from form A. Directions and planes are in the conventional cell, and stand for their equivalents, which together may span more dimensions than one path does. All but the lowest had a lighter search, and so are upper bounds.", "r2SCAN_barriers_by_extent_of_travel_eV": {"along [0 0 1]": 0.44, "in all three dimensions": 1.91}}, "path": {"about": "Structures and energies here are r²SCAN's as relaxed, before the final single points, and energies count from form A. A letter stands for all of a form's copies by symmetry, and a hop may be taken either way. Up to five of the lowest forms are listed, with those on the path. Other atoms than those named may lie well off their sites.", "forms": {"A": {"r2SCAN_energy_eV": 0.0, "is": "Ge between the sites. Nearest to the guest are 6 O at 1.81 to 1.96 Å."}}, "hops": [{"hop": 1, "between": ["A", "A"], "largest_moves": "Ge by 1.6 Å", "r2SCAN_energies_along_it_eV": [0.0, 0.33, 0.44, 0.33, 0.0], "is_the_highest": true}], "a_sequence_of_hops_that_repeats": [1], "at_the_highest_saddle": "Nearest to the guest are 4 O at 1.76 to 1.77 Å."}, "r2SCAN_as_relaxed_by_sites_in_the_supercell_eV": {"72": 0.43, "270": 0.44, "72, for the larger cell's form and saddle": 0.43}, "structures": {"about": "The cells are the host's r²SCAN ones. The atoms are those within 4.5 Å of the guest, in Å from it, as r²SCAN relaxed them. The saddle needn't lie beside the lowest form.", "space_group": "P4_2/mnm (136)", "conventional_cell_ang": [[4.76, 0.0, 0.0], [0.0, 4.76, 0.0], [0.0, 0.0, 3.2]], "supercell_ang": [[14.28, 0.0, 0.0], [0.0, 14.28, 0.0], [0.0, 0.0, 16.002]], "lowest_form": ["Ge 0.00 0.00 0.00", "O 1.00 1.51 0.00", "O -1.00 -1.51 0.00", "O -1.22 0.75 -1.32", "O 1.22 -0.75 -1.32", "O -1.23 0.75 1.33", "O 1.23 -0.75 1.33", "Sn -2.77 -0.06 0.00", "Sn 2.77 0.06 0.00", "Sn -0.01 2.56 -1.64", "Sn 0.01 -2.56 -1.64", "Sn -0.01 2.56 1.65", "Sn 0.01 -2.56 1.65", "O -0.93 3.32 0.00", "O 0.93 -3.32 0.00", "O 0.89 1.47 -3.15", "O -0.89 -1.47 -3.15", "O 0.89 1.47 3.15", "O -0.89 -1.47 3.15", "O -3.33 -0.95 -1.66", "O 3.33 0.95 -1.66", "O -3.33 -0.95 1.67", "O 3.33 0.95 1.67", "Sn 2.36 0.04 -3.23", "Sn -2.36 -0.04 -3.23", "Sn -2.36 -0.04 3.24", "Sn 2.36 0.04 3.23", "O -3.87 1.54 0.00", "O 3.87 -1.54 0.00", "O 1.48 3.88 -1.59", "O -1.48 -3.88 -1.59", "O -1.48 -3.88 1.59", "O 1.48 3.88 1.59"], "highest_saddle": ["Ge 0.00 0.00 0.00", "O 1.34 -0.89 -0.72", "O -1.34 0.89 -0.72", "O -0.89 -1.34 0.72", "O 0.89 1.34 0.72", "O 0.87 1.47 -2.28", "O -0.87 -1.47 -2.28", "O 1.47 -0.87 2.29", "O -1.47 0.87 2.29", "Sn 0.03 -2.74 -0.89", "Sn -0.03 2.74 -0.89", "Sn -2.74 -0.03 0.89", "Sn 2.74 0.03 0.89", "Sn 2.43 0.06 -2.45", "Sn -2.43 -0.06 -2.45", "Sn 0.06 -2.43 2.45", "Sn -0.06 2.43 2.45", "O 3.30 0.93 -0.80", "O -3.30 -0.93 -0.80", "O -0.93 3.30 0.80", "O 0.93 -3.30 0.80", "O 1.53 3.90 -0.79", "O -1.53 -3.90 -0.79", "O 3.90 -1.53 0.80", "O -3.90 1.53 0.80", "O -1.00 3.33 -2.49", "O 1.00 -3.33 -2.49", "O 3.33 1.00 2.49", "O -3.33 -1.00 2.49", "O -1.43 0.87 -3.96", "O 1.43 -0.87 -3.96", "O 0.87 1.43 3.97", "O -0.87 -1.43 3.97"]}, "warnings_in_any_run_including_those_set_aside": {"cutoff_below_recommended": "The cutoff of 420 eV is below the recommended 500 eV.", "neb_end_point": "The last end point is at least 0.451 eV higher than another geometry on the same side of the energy maximum, so the barrier from this end point is underestimated.", "lost_moment": "An atom or the cell lost its initial magnetic moment."}, "run_times": ["a first look at one charge, with several r²SCAN relaxations side by side, in our DFT code (73 atoms): 156 s on 16 vCPUs (AMD EPYC).", "a stretch of the search, which is many r²SCAN relaxations and elastic bands, in our DFT code, 2 runs (73 to 271 atoms): 1,989 to 3,575 s each on 16 vCPUs (AMD EPYC).", "r²SCAN single point, in our DFT code, 2 runs (73 atoms): 11 to 15 s each on 16 vCPUs (AMD EPYC).", "r²SCAN single point, at the higher cutoff and on the finer mesh, in our DFT code, 2 runs (271 atoms): 343 to 387 s each on 16 vCPUs (AMD EPYC).", "relaxations in r²SCAN and then in HSE06, in our DFT code (73 atoms): 62 s on 16 vCPUs (AMD EPYC).", "elastic bands in r²SCAN and then in HSE06, with their ends' relaxations, in our DFT code (73 atoms): 242 s on 16 vCPUs (AMD EPYC).", "HSE06 single point, in our DFT code (73 atoms): 38 s on 16 vCPUs (AMD EPYC).", "r²SCAN single points that test a closed shell against spin-polarised states, in our DFT code, 3 runs (73 to 271 atoms): 27 to 686 s each on 16 vCPUs (AMD EPYC)."]}